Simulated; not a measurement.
{"formula": "Ba4YCuW2O12", "space_group": "P4/mmm", "property": "effective masses", "method": {"name": "r²SCAN without spin–orbit coupling or phonons, as the bare bands' conductivity masses, averaged over each edge's carriers at 300 K", "program": "The DFT code and BoltzTraP2 26.3.1"}, "notes": ["A carrier's mass is the harmonic mean over directions.", "The distance to the next band is the least at one k-point, among the states within 0.1 eV of the edge.", "Spin–orbit coupling on its heavy atoms can change the masses markedly.", "Values are capped at 50 mₑ. A heavier mass is only rough, and the interpolation's noise can make it far too light.", "The calculated cell is nearly 2 copies of a smaller one. That folds the bands, so the next band can be the same one, brought from another wavevector.", "The remaining notes are on the crystal's structure and ground state.", "r²SCAN binds monovalent Cu in oxides too weakly against divalent Cu and the metal, by about 0.1 eV for each Cu atom in our test against measurement. So it makes Cu₂O unstable against CuO and Cu, though the real one is stable.", "r²SCAN puts Cu's and Ag's filled d levels too high, so such a compound's gap is typically 0.8 to 1.5 eV too narrow, and can close."], "caution": "Some of these results are doubtful; see the notes after them.", "structure": {"cell": {"a": 5.876, "c": 8.365}, "sites": [["Ba", "4i", 0, 0.5, 0.2659], ["Y", "1a", 0, 0, 0], ["Cu", "1d", 0.5, 0.5, 0.5], ["W", "1b", 0, 0, 0.5], ["W", "1c", 0.5, 0.5, 0], ["O", "2g", 0, 0, 0.2661], ["O", "2h", 0.5, 0.5, 0.2272], ["O", "4j", 0.2666, 0.2666, 0], ["O", "4k", 0.2304, 0.2304, 0.5]], "relaxed_in": "r²SCAN", "starting_structure": "a calculated one from the Materials Project"}, "values": {"electron_mass_mₑ": 0.71, "electron_masses_by_direction_mₑ": {"in the ab plane": 0.48, "along c": "over 50"}, "electron_density_of_states_mass_mₑ": 1.6, "effective_density_of_conduction_states_at_300_K_per_cm3": 4.9e+19, "distance_to_the_next_conduction_band_eV": 0.7, "hole_mass_mₑ": 1.7, "hole_masses_by_direction_mₑ": {"in the ab plane": 1.2, "along c": 11}, "hole_density_of_states_mass_mₑ": 5.0, "effective_density_of_valence_states_at_300_K_per_cm3": 2.8e+20, "distance_to_the_next_valence_band_eV": 0.03}, "ground_state": {"method": "r²SCAN", "program": "dft", "energy_above_hull_meV_per_atom": 39, "magnetic_order": "none"}, "notes_on_the_results": {"notes": ["Electrons: 0.48 mₑ in the ab plane and 150 along c, with a harmonic mean of 0.71. Their density-of-states mass, with all bands and valleys, is 1.56 mₑ. At the edge's own wavevector, the next band lies 0.80 eV higher. Among the states within 0.1 eV of the edge, that vertical distance falls to about 0.70 eV.", "The gap of these bands, 0.14 eV, is well under HSE06's with spin–orbit coupling, 1.37, so their edges may be other states than the real ones, or have other shapes."], "on_the_method": {"known_error": "These bands' gap is far from HSE06's, which our tests don't cover, and a light band's mass can then be off by a factor of two or more."}}, "run_times": {"this_property": ["r²SCAN single point with band energies, 5 runs (20 atoms, 72 k-points): from 9 s (bands at 30 k-points) to 64 s (bands at 320 k-points) on 16 vCPUs, summing to 3.0 min.", "r²SCAN single point with band energies (20 atoms, 72 k-points, bands at 1 k-point): 20 s on 4 vCPUs (AMD EPYC).", "BoltzTraP2, band interpolation and Boltzmann transport (20 atoms, 3 bands, 433 irreducible k-points): 3 s on 4 vCPUs (Intel Xeon).", "Together these used 50 vCPU-minutes."]}}